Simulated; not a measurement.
{"formula": "AgZnAl2", "space_group": "R3m", "property": "orbital make-up of the electronic states", "method": {"name": "r²SCAN, with Löwdin's projections of the states", "program": "our DFT code", "known_error": "In our tests on 61 crystals, our DFT code and VASP agreed within 0.05 eV on a centre and 1 point on a share nine times in ten, but another choice of orbitals often changes a share by 10 to 60% of itself, and typically moves a centre by 0.1 eV, or by 0.3 for an early metal's d and 0.7 for a metal's p."}, "notes": ["Our DFT code projects the states on free atoms' orbitals, made orthogonal by Löwdin's method, and our own script averages over energy, so counts and shares are approximate.", "A shell's centre is the mean energy of the middle 80% of its filled states, over all its element's atoms, and its marks are the means around their 10% and 90% points. Its count includes its share of the bonds, so a formally empty shell has one too.", "In our tests against measurement (in arXiv:1505.05245 and arXiv:2007.11150), r²SCAN put the d states of Zn and Cd 1.6 to 3.2 eV too high.", "Energies are from the Fermi level, and states are counted down to −12 eV, or −17 for Zn 3d and Al 3p. A shell may have gaps between its marks, so its centre is a mean and needn't be a level. Weight in a distant band can pull a mark far out, and the centre too.", "Densities of states are of both spins, and are converged to about 5%, except beside narrow peaks and in dips. Those at the Fermi level are averaged over about 0.1 eV, so beside a steep edge they take in its tail."], "caution": "Some of these results are doubtful; see the notes after them.", "structure": {"cell": {"a": 2.892, "c": 26.246}, "sites": [["Ag", "3a", 0, 0, 0], ["Zn", "3a", 0, 0, 0.2497], ["Al", "3a", 0, 0, 0.5021], ["Al", "3a", 0, 0, 0.7506]], "relaxed_in": "r²SCAN", "starting_structure": "a calculated one from the Alexandria database"}, "values": {"filled_shells": {"Ag 4d": {"electrons_per_atom": 9.8, "centre_eV": -5.65, "lower_mark_eV": -7.0, "upper_mark_eV": -4.3}, "Zn 3d": {"electrons_per_atom": 10.0, "centre_eV": -7.91, "lower_mark_eV": -8.3, "upper_mark_eV": -7.3}, "Al 3p": {"electrons_per_atom": 2.3, "centre_eV": -4.42, "lower_mark_eV": -8.8, "upper_mark_eV": -0.9}}, "states_at_the_fermi_level_per_eV_per_atom": 0.18, "mean_states_per_eV_per_atom_in_ranges_from_the_fermi_level": {"−1.5 to 0 eV": 0.3, "−0.3 to 0 eV": 0.19, "0 to 0.3 eV": 0.22, "0 to 1.5 eV": 0.31}, "shares_at_the_fermi_level_percent": {"Al 3p": 45, "Ag 4d": 3, "Zn 3d": 1, "the rest": 51}, "states_at_the_fermi_level_per_eV_per_atom_of_its_element": {"Ag 4d": 0.023, "Zn 3d": 0.006, "Al 3p": 0.16}}, "ground_state": {"method": "r²SCAN", "program": "our DFT code", "energy_above_hull_meV_per_atom": 16, "magnetic_order": "none"}, "notes_on_the_results": {"notes": ["Within 1.5 eV of the Fermi level the density of states, per eV and atom and averaged over about 0.1 eV, is highest (0.39) at +0.50 eV. Within 1.5 eV of the Fermi level it is lowest (0.17) at −0.05 eV.", "The rest of the states lies in shells that aren't named, such as most elements' outer s, or in no orbital, as between the atoms. At the Fermi level it is so large that the named shells are a poor description. Most metals' empty p shells aren't projected on, so their neighbours' counts and shares take in part of that weight."]}, "run_times": {"this_property": ["Our DFT code, r²SCAN single point with density of states (4 atoms, 14×14×14 k-mesh, 26×26×26 k-mesh for the density of states): 18 s on 16 vCPUs (AMD EPYC)."]}}